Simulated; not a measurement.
{"formula": "C2H6OS", "space_group": "P2_1/c", "property": "Bader charges", "method": {"name": "r²SCAN+rVV10, with Bader's analysis of the density", "program": "our DFT code", "known_error": "In our tests on over 100 crystals, our DFT code's and VASP's mean charges of an element differed by 0.01 e in the median, and by about 0.3 e at most, in perchlorates, where our DFT code's match a calculation with all the electrons."}, "notes": ["A Bader charge is not an oxidation state: in a salt it's usually smaller, and in an alloy it also counts how the atoms share the space.", "Our own script averages the atoms' charges, and gives any maximum of the density on a bond between two like atoms of a non-metal or metalloid to those atoms.", "The remaining notes are on the crystal's structure and ground state.", "In a crystal of molecules, the gap in r²SCAN+rVV10 was typically 35 to 45% narrower than by G₀W₀ in our tests."], "structure": {"cell": {"a": 5.199, "b": 6.662, "c": 10.977, "beta": 94.75}, "sites": [["C", "4e", 0.1812, 0.069, 0.3728], ["C", "4e", 0.2082, 0.669, 0.4088], ["H", "4e", 0.0026, 0.17, 0.0993], ["H", "4e", 0.0281, 0.5505, 0.1347], ["H", "4e", 0.2354, 0.1972, 0.3187], ["H", "4e", 0.2591, 0.0811, 0.4681], ["H", "4e", 0.2807, 0.5244, 0.3804], ["H", "4e", 0.2841, 0.707, 0.5017], ["O", "4e", 0.394, 0.1305, 0.6684], ["S", "4e", 0.3168, 0.6464, 0.8051]], "relaxed_in": "r²SCAN+rVV10", "starting_structure": "a measured one, of the deuterated compound, from the Crystallography Open Database"}, "values": {"mean_charges_e": {"C": -0.23, "H": 0.09, "O": -1.35, "S": 1.28}, "mean_basin_volumes_Å3": {"C": 11.3, "H": 6.1, "O": 17.6, "S": 17.2}}, "ground_state": {"method": "r²SCAN+rVV10", "program": "our DFT code", "energy_above_hull_meV_per_atom": 153, "magnetic_order": "none"}, "run_times": {"this_property": ["Our DFT code, r²SCAN+rVV10 single point with Bader charges (40 atoms, 108 k-points): 14 s on 16 vCPUs (AMD EPYC)."]}}